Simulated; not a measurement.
{"molecule": "c-Si5H10", "what": "The cross section and rate for the ionisation of cyclopentasilane by electrons, with its polarisability, in the gas", "formula": "H10Si5", "smiles": "[SiH2]1[SiH2][SiH2][SiH2][SiH2]1", "about": "Each species is calculated as one molecule in vacuum, in its lowest form found. Molecules are chosen to fill series, and some have never been made.", "series": ["The ions of silanes, in the gas"], "method": {"structure": "The lowest form found of the neutral, a singlet, from starts that the learned potential OrbMol-v2 proposed. It was relaxed in ωB97X-D3(BJ), in PySCF.", "cross_section": "The binary-encounter-Bethe (BEB) model of Kim and Rudd (Phys. Rev. A 50, 3954), a formula with no fitted constant, on the binding and kinetic energies of Hartree–Fock orbitals from PySCF 2.15.1. Those are in def2-TZVP. The level with the largest share (95%) of the orbital that ωB97X-D3(BJ)'s ion lacks is moved to ωB97M-V's vertical ionisation energy, as is any that lies above that, and the others keep Hartree–Fock's energies, which are often too deep. The rates depend strongly on those levels, so they're rougher than the peak. It's the total over all the ions that a collision gives, but leaves out excitation followed by autoionisation. Orbitals of like energies are listed together. Atoms beyond Ne have that basis uncontracted, and SBKJC core potentials, after Huo and Kim (Chem. Phys. Lett. 319, 576). Ionisation from those cores is left out.", "on_G₀W₀'s_levels": "The same sum, on ωB97X-D3(BJ)'s orbitals in that basis, with their binding energies from PySCF's G₀W₀ (density-fitted, by analytic continuation), and with no level moved. Each estimates a band of the photoelectron spectrum, without spin–orbit coupling, though beyond about 20 eV a real band often breaks up into satellites. Levels that DFT puts deeper than 40 eV only keep DFT's energies, and are marked so. A level's make-up is Löwdin's, in the free atoms' orbitals.", "dipole_and_polarisability": "ωB97M-V without its VV10 term, in PySCF, with all electrons in x2c-TZVPPall and diffuse functions. The polarisability is the electronic part alone, from the dipole in small static fields."}, "checks_against_measurements": ["On 13 measured peak cross sections of main-group molecules (etchants, CO2 and halides of Si, Ga, Ge and Sn), BEB on Hartree–Fock's levels is off by a mean of 1.54 Å² (20.6%), and it misses the limits that were set beforehand (20% in values, 50% in their differences, and 85% of those with the right sign). Its mean signed error is -9.8%, and its largest is 3.71 Å². Its differences between related molecules are 38% off, and 10 of the 11 that are clearly not zero have the right sign. On those 13, BEB on G₀W₀'s levels is off by 22.7%, and misses the limits too. On 7 more (alcohols, oxides of nitrogen and C2H2), which are too few to judge, the two are off by 12.5% and 20.6%, or 16.1% and 19.5% with a rough value for SiMe4.", "The rates, and the cross sections away from the peak, aren't checked.", "On 240 measured photoelectron bands up to 20 eV, of 50 small closed-shell molecules with no metal (matched in order), G₀W₀ is off by a mean of 0.24 eV (1.6%) and at most 1.0 eV, which passes the limit of 3% that was set beforehand. On 58 measured first bands of closed shells, many with heavy atoms, G₀W₀ is off by a mean of 0.15 eV (1.3%) and at most 0.5 eV, which passes the limit of 3% that was set beforehand. Radicals' aren't checked.", "On 16 measured polarisabilities (of hydrides, halides, three metallocenes and OsO4), ωB97M-V is off by a mean of 0.31 Å³ (3.6%), which passes the limit of 6% that was set beforehand, as do its trends. Its mean signed error is -2.2%, and its largest is 0.93 Å³. Its differences between related molecules are 11% off, and 23 of the 23 that are clearly not zero have the right sign."], "vertical_ionisation_energy_eV": {"ωB97M-V": 9.4, "PBE0-D3(BJ)": 9.2, "r²SCAN-D4": 9.09, "B2GP-PLYP-D3(BJ)": 9.31, "CCSD(T)": 9.44}, "Hartree–Fock_orbitals_[binding_eV,kinetic_eV,electrons]": [[9.9, 13.7, 2, "moved to the ionisation energy"], [10.1, 13.5, 2], [11.2, 14.8, 4], [12.6, 15.3, 4], [13.4, 14.1, 4], [13.7, 12.6, 2], [14.0, 12.6, 2], [17.3, 10.9, 4], [19.7, 8.1, 4], [21.8, 5.8, 2]], "BEB_cross_section_Å²": {"10 eV": 0.142, "12 eV": 1.24, "15 eV": 4.26, "20 eV": 9.49, "30 eV": 16.3, "50 eV": 20.1, "70 eV": 20.0, "100 eV": 18.4, "200 eV": 13.4, "500 eV": 7.33, "1000 eV": 4.31}, "its_peak": {"eV": 58, "Å²": 20.3}, "BEB_rate_coefficient_for_Maxwellian_electrons_m³_per_s": {"kT = 2 eV": {"value": 6.9e-16, "with_the_methods'_highest_and_lowest_ionisation_energies": [6.8e-16, 7.5e-16]}, "kT = 3 eV": {"value": 5.5e-15, "with_the_methods'_highest_and_lowest_ionisation_energies": [5.5e-15, 5.8e-15]}, "kT = 5 eV": {"value": 3.4e-14, "with_the_methods'_highest_and_lowest_ionisation_energies": [3.4e-14, 3.5e-14]}, "kT = 10 eV": {"value": 1.6e-13, "with_the_methods'_highest_and_lowest_ionisation_energies": [1.6e-13, 1.7e-13]}}, "on_G₀W₀'s_levels": {"G₀W₀_levels_[binding_eV,kinetic_eV,electrons,make-up]": [[9.6, 13.6, 2, "86% Si 3p"], [9.8, 13.4, 2, "84% Si 3p"], [10.6, 14.8, 4, "64% Si 3p, 29% H 1s"], [11.9, 15.5, 4, "60% H 1s, 38% Si 3p"], [12.6, 14.0, 4, "54% H 1s, 43% Si 3p"], [12.9, 12.3, 2, "57% Si 3p, 39% H 1s"], [13.2, 12.4, 2, "48% Si 3p, 47% H 1s"], [15.9, 10.8, 4, "44% H 1s, 34% Si 3s"], [17.7, 8.0, 4, "56% Si 3s, 27% H 1s"], [19.2, 5.7, 2, "68% Si 3s, 20% H 1s"]], "BEB_cross_section_Å²": {"10 eV": 0.134, "12 eV": 1.52, "15 eV": 5.3, "20 eV": 11.3, "30 eV": 18.6, "50 eV": 22.4, "70 eV": 22.0, "100 eV": 20.1, "200 eV": 14.5, "500 eV": 7.86, "1000 eV": 4.62}, "its_peak": {"eV": 55, "Å²": 22.5}, "BEB_rate_coefficient_for_Maxwellian_electrons_m³_per_s": {"kT = 2 eV": 8.5e-16, "kT = 3 eV": 6.7e-15, "kT = 5 eV": 4.1e-14, "kT = 10 eV": 1.9e-13}, "agreement": "Its first level, at 9.59 eV, is 2% above ωB97M-V's vertical ionisation energy. Its peak is 11% above that on Hartree–Fock's levels, and its rate at kT = 3 eV is 22% above theirs."}, "in_ωB97M-V": {"dipole_moment_D": 0.1, "mean_polarisability_Å³": 22.3}, "atoms_in_ωB97X-D3(BJ)_Å": "Si 0.000 0.000 0.000; Si -1.772 1.296 0.819; Si -0.794 3.299 1.526; Si 1.217 3.360 0.356; Si 1.915 1.160 0.643; H -0.040 -1.402 0.496; H -0.066 -0.022 -1.488; H -2.760 1.552 -0.265; H -2.472 0.615 1.942; H -1.668 4.482 1.309; H -0.482 3.194 2.979; H 2.175 4.386 0.845; H 0.945 3.598 -1.090; H 2.168 0.930 2.094; H 3.130 0.782 -0.126", "run_times": ["ωB97X-D3(BJ) relaxations of a neutral species, with its vibrations, and its single points in four functionals and with spin–orbit coupling, and its ions at that structure, its Hartree–Fock orbitals and its dipole in small fields, in PySCF (15 atoms): 399 s on 8 vCPUs (AMD EPYC).", "ωB97X-D3(BJ) single points of a neutral and its cation, with the neutral's Hartree–Fock orbitals and G0W0 levels, in PySCF (15 atoms): 97 s on 4 vCPUs (AMD EPYC)."]}